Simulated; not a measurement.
{"material": "amorphous SiO₂/largely crystalline HfO₂ with an oxide layer of 75% B and 25% Pm", "family": "dipole layers between amorphous silica and largely crystalline hafnia", "design": {"dopant": "B", "codopant": "Pm", "share": 25}, "added_cations_1e14_per_cm2": {"B": 5.44, "Pm": 1.81}, "method": "Learned potentials made this structure. NEP89 quenched the two films, and PET-MAD relaxed them, and then, with every mass set to 25 u, melted the middle of the stack at 5000 K, held it at 3200 K for 4.5 ps, cooled it to 1400 K in 9 ps and then to 100 K, and relaxed it. r²SCAN in our DFT code at 500 eV (PAW, Γ point, dipole correction) then relaxed it for up to 12 steps, towards 0.12 eV/Å. Atoms tagged 0 stayed where the potentials put them, and those tagged 2 moved as one body. The undoped stacks' and crystalline oxides' values were calculated beforehand in our DFT code, with the same PAW files. A threshold shift is the vacuum step of a blank, which is the same stack with a layer of HfO₂, less this stack's. The learned potential is poor for open 4f shells, so it melted La in place of Pm, and only the DFT relaxation tells the two apart. There Pm is trivalent, with its 4f electrons held in the core, so their levels are left out of the gap.", "check_against_measurements": "This method missed its check: for six elements, differences between mean shifts were 0.32 V off, where 0.25 was allowed and predicting no change gives 0.44. That supports a large change's direction, and not its size. The other quantities are unchecked. No measured shift was compared for B. No measured shift was compared for Pm.", "limits": "There is no silicon channel, gate metal or fixed charge, and the layer was put at the interface by hand. The potentials have no explicit long-range electrostatics. PET-MAD's energies favour large dipoles more than r²SCAN's do, so it probably exaggerates differences between layers. The slab's free faces can set its gap. The melt's height is fixed by an assumed volume for each oxide, which the added thickness mostly repeats.", "note": "This is one small glass. Its step scatters from glass to glass by 0.6 to 1.2 V, depending on the layer, so only the mean of many is a prediction. A state's shares are as our DFT code divides it among the atoms, and another division would give other shares.", "caution": "Some of these results are doubtful; see the notes after them.", "zero_of_the_shifts": "The blank only adds HfO₂ to HfO₂, which should shift nothing, yet its vacuum step lies 0.26 ± 0.05 V from that of the stack with no layer, for an unknown cause. So the zero of these shifts is unsure by about that much, and those from the blank were mostly more negative than the measured ones.", "threshold_shift_of_all_cells_V": {"mean": -0.311, "standard_error": 0.077, "cells": 128, "mean_from_the_stack_with_no_layer": -0.047}, "r2SCAN": {"vacuum_step_hafnia_less_silica_eV": -1.638, "slab_gap_eV": 4.299, "highest_filled_state_shares": {"Si": 0.01, "O": 0.95, "Hf": 0.03, "B": 0.01, "Pm": 0.01}, "lowest_empty_state_shares": {"Si": 0.0, "O": 0.39, "Hf": 0.61, "B": 0.0, "Pm": 0.0}, "threshold_shift_V": -0.056, "largest_force_left_eV_per_angstrom": 0.116, "dopants": {"B": {"effective_coordination_number": 2.93, "oxygen_bond_angstrom": 1.371, "share_of_its_oxygens_on_Si": 0.47, "share_of_its_oxygens_on_Hf": 0.33}, "Pm": {"effective_coordination_number": 4.19, "oxygen_bond_angstrom": 2.305, "share_of_its_oxygens_on_Si": 0.38, "share_of_its_oxygens_on_Hf": 0.5}}, "Si_O_Si_bridges": 43, "oxygens_on_one_Si": 10, "O_O_bonds": 0}, "structure_from_the_learned_potentials": {"cell_angstrom": [10.5, 10.5, 29.0], "elements": "Si O O O O O Si O O O O O Si Si O Si O O O Si O O O Si O Si Si Si O O Si Si O Si Si Si O O O Si Si O Si O O Si O O O O O Si O Si O O O O Si O Si O Si O O O O O O O O O O O O O O O Hf Hf O O O O O Hf Hf Hf Hf O O O O O O O Hf O Hf Hf O Hf O Hf Hf O O O O O Hf O O O O O O Hf O O O Hf O O Hf Hf O Hf O O Hf O Hf Hf O Hf O O O O O O Hf Hf O O B Pm O O O O O Pm B B O O O B O O B B", "tags": "11011111001111111000010010000111011000100000100000101010101000101110011111122212122121211121221121222221222111211212211212111112221221221112221111111111111111111111", "positions_angstrom": [[0.518, 2.307, 11.709], [6.715, 2.431, 16.123], [5.498, 1.942, 7.845], [5.059, 7.75, 12.079], [4.609, 1.592, 12.243], [3.562, 7.786, 10.034], [2.457, 6.802, 9.42], [1.357, 9.542, 16.5], [8.62, 5.064, 6.745], [3.021, 6.167, 8.051], [0.96, 1.123, 12.679], [3.702, 5.335, 12.258], [4.936, 8.427, 10.578], [5.743, 1.5, 13.402], [3.705, 6.143, 15.14], [9.15, 4.842, 14.983], [6.38, 5.772, 11.388], [2.45, 4.68, 5.842], [6.457, 4.384, 8.074], [3.416, 8.642, 6.306], [3.221, 0.674, 7.485], [8.153, 5.762, 9.366], [1.993, 8.897, 7.102], [6.089, 3.212, 7.022], [8.111, 4.016, 14.029], [8.752, 9.887, 7.367], [2.376, 6.126, 6.536], [6.188, 8.374, 7.857], [5.011, 3.895, 6.019], [3.59, 1.502, 9.916], [2.153, 4.958, 11.765], [3.904, 0.578, 11.229], [9.232, 0.253, 6.068], [7.894, 5.35, 10.904], [8.213, 3.088, 12.683], [0.744, 7.982, 7.628], [3.233, 3.182, 7.837], [9.786, 8.64, 7.539], [1.079, 7.618, 9.166], [7.53, 5.58, 7.861], [8.826, 3.444, 6.646], [0.48, 1.343, 7.685], [0.002, 1.269, 6.125], [3.533, 9.895, 5.276], [2.096, 5.517, 10.281], [3.462, 3.5, 6.238], [7.404, 2.807, 6.175], [4.726, 8.61, 7.239], [8.807, 0.345, 8.686], [3.287, 2.171, 5.331], [0.484, 9.131, 13.409], [3.953, 1.818, 8.386], [9.018, 3.428, 17.988], [2.821, 0.724, 5.878], [1.755, 3.389, 11.695], [9.991, 2.781, 5.718], [2.733, 10.135, 11.862], [9.069, 2.975, 8.188], [5.143, 6.132, 12.367], [6.768, 6.92, 7.439], [9.789, 1.638, 8.745], [0.836, 6.633, 6.698], [1.619, 10.211, 13.102], [7.237, 9.408, 7.193], [4.999, 10.01, 10.733], [10.468, 1.887, 10.219], [9.802, 2.926, 12.557], [3.229, 7.18, 5.625], [1.272, 0.677, 5.364], [7.834, 3.777, 11.258], [7.259, 1.808, 12.843], [6.112, 8.222, 9.477], [1.427, 4.124, 18.958], [9.262, 5.486, 19.787], [8.897, 1.908, 20.134], [10.075, 5.432, 23.675], [2.018, 5.438, 23.714], [7.586, 3.689, 21.906], [2.508, 2.151, 18.345], [0.87, 0.182, 23.295], [0.913, 9.235, 19.317], [10.112, 3.681, 21.718], [2.019, 8.931, 23.715], [5.295, 2.792, 14.286], [4.819, 5.444, 23.656], [10.034, 0.202, 19.604], [3.45, 8.936, 22.18], [10.15, 3.486, 19.572], [2.796, 5.407, 18.284], [3.69, 8.887, 19.963], [4.821, 1.943, 23.658], [1.464, 6.934, 18.511], [10.112, 7.183, 21.718], [4.861, 7.188, 21.698], [1.535, 2.593, 16.593], [6.602, 3.876, 18.151], [8.703, 5.439, 22.202], [8.442, 5.515, 16.237], [8.702, 1.939, 22.202], [0.87, 7.184, 23.297], [7.588, 7.191, 21.907], [6.111, 0.192, 23.29], [4.82, 8.941, 23.654], [2.612, 8.767, 18.16], [0.871, 3.683, 23.297], [2.332, 0.184, 21.897], [4.86, 3.687, 21.702], [2.075, 4.841, 16.24], [9.278, 7.613, 17.874], [3.762, 5.434, 20.052], [6.112, 3.69, 23.289], [10.487, 3.979, 15.36], [6.673, 7.126, 17.994], [7.26, 5.441, 23.719], [3.339, 0.302, 18.217], [2.334, 3.687, 21.9], [10.075, 8.94, 23.674], [7.619, 9.014, 18.062], [5.408, 4.52, 15.801], [2.022, 1.933, 23.714], [6.202, 1.886, 19.588], [6.112, 7.191, 23.287], [6.36, 5.497, 19.932], [5.642, 5.984, 13.921], [5.276, 7.191, 19.592], [7.818, 5.43, 18.183], [0.845, 1.706, 19.361], [3.451, 1.936, 22.183], [7.262, 1.943, 23.724], [7.584, 0.193, 21.908], [5.231, 3.725, 19.637], [7.26, 8.942, 23.72], [3.45, 5.438, 22.182], [5.004, 0.184, 19.49], [2.331, 7.186, 21.895], [8.702, 8.942, 22.201], [8.906, 8.95, 20.054], [3.594, 9.085, 16.251], [3.709, 2.023, 20.086], [4.859, 0.189, 21.701], [10.08, 1.933, 23.671], [10.11, 0.18, 21.715], [10.3, 7.438, 19.522], [7.431, 1.952, 17.919], [5.737, 0.064, 14.087], [2.548, 10.276, 14.466], [1.143, 3.745, 16.05], [5.625, 8.694, 15.117], [6.238, 0.107, 17.784], [0.968, 5.703, 12.617], [9.209, 5.96, 11.689], [3.959, 7.118, 18.008], [9.617, 6.121, 14.007], [10.064, 8.279, 15.388], [4.882, 5.448, 14.973], [5.868, 3.231, 15.444], [8.843, 0.282, 17.991], [7.682, 8.855, 16.023], [3.898, 3.657, 18.07], [10.117, 5.926, 12.713], [1.481, 6.98, 15.378], [6.226, 8.99, 19.698], [2.356, 6.035, 15.5], [2.471, 9.658, 15.685]]}, "structure_after_r2SCAN": {"cell_angstrom": [10.5, 10.5, 29.0], "elements": "Si O O O O O Si O O O O O Si Si O Si O O O Si O O O Si O Si Si Si O O Si Si O Si Si Si O O O Si Si O Si O O Si O O O O O Si O Si O O O O Si O Si O Si O O O O O O O O O O O O O O O Hf Hf O O O O O Hf Hf Hf Hf O O O O O O O Hf O Hf Hf O Hf O Hf Hf O O O O O Hf O O O O O O Hf O O O Hf O O Hf Hf O Hf O O Hf O Hf Hf O Hf O O O O O O Hf Hf O O B Pm O O O O O Pm B B O O O B O O B B", "tags": "11011111001111111000010010000111011000100000100000101010101000101110011111122212122121211121221121222221222111211212211212111112221221221112221111111111111111111111", "positions_angstrom": [[0.515, 2.387, 11.688], [6.875, 2.634, 16.069], [5.498, 1.942, 7.845], [5.024, 7.829, 12.043], [4.71, 1.612, 12.201], [3.535, 7.827, 10.004], [2.456, 6.806, 9.414], [1.405, 9.675, 16.391], [8.62, 5.064, 6.745], [3.021, 6.167, 8.051], [0.847, 1.165, 12.644], [3.757, 5.376, 12.278], [4.908, 8.475, 10.536], [5.826, 1.498, 13.377], [3.782, 6.315, 15.159], [9.16, 5.039, 14.924], [6.428, 5.892, 11.382], [2.45, 4.68, 5.842], [6.457, 4.384, 8.074], [3.416, 8.642, 6.306], [3.221, 0.674, 7.485], [8.175, 5.787, 9.347], [1.993, 8.897, 7.102], [6.089, 3.212, 7.022], [8.13, 4.191, 13.978], [8.752, 9.887, 7.367], [2.376, 6.126, 6.536], [6.188, 8.374, 7.857], [5.011, 3.895, 6.019], [3.586, 1.58, 9.92], [2.206, 4.982, 11.776], [3.923, 0.642, 11.208], [9.232, 0.253, 6.068], [7.926, 5.418, 10.893], [8.244, 3.201, 12.678], [0.744, 7.982, 7.628], [3.233, 3.182, 7.837], [9.786, 8.64, 7.539], [1.064, 7.597, 9.164], [7.53, 5.58, 7.861], [8.826, 3.444, 6.646], [0.48, 1.343, 7.685], [0.002, 1.269, 6.125], [3.533, 9.895, 5.276], [2.151, 5.518, 10.287], [3.462, 3.5, 6.238], [7.404, 2.807, 6.175], [4.726, 8.61, 7.239], [8.807, 0.345, 8.686], [3.287, 2.171, 5.331], [0.522, 9.179, 13.39], [3.953, 1.818, 8.386], [9.112, 3.767, 17.918], [2.821, 0.724, 5.878], [1.808, 3.411, 11.714], [9.991, 2.781, 5.718], [2.707, 10.255, 11.814], [9.069, 2.975, 8.188], [5.176, 6.227, 12.344], [6.768, 6.92, 7.439], [9.789, 1.638, 8.745], [0.836, 6.633, 6.698], [1.6, 10.302, 13.052], [7.237, 9.408, 7.193], [4.964, 10.057, 10.641], [10.463, 1.94, 10.208], [9.835, 3.1, 12.51], [3.229, 7.18, 5.625], [1.272, 0.677, 5.364], [7.803, 3.85, 11.254], [7.346, 1.886, 12.877], [6.105, 8.232, 9.473], [1.527, 4.415, 18.872], [9.349, 5.795, 19.716], [8.969, 2.212, 20.02], [10.166, 5.743, 23.578], [2.109, 5.749, 23.617], [7.677, 4.001, 21.809], [2.591, 2.425, 18.255], [0.961, 0.493, 23.198], [0.995, 9.534, 19.211], [10.203, 3.992, 21.62], [2.11, 9.242, 23.617], [5.324, 2.742, 14.304], [4.91, 5.755, 23.559], [10.125, 0.501, 19.512], [3.541, 9.247, 22.082], [10.252, 3.792, 19.49], [2.881, 5.687, 18.174], [3.778, 9.177, 19.87], [4.912, 2.254, 23.56], [1.56, 7.211, 18.459], [10.203, 7.495, 21.621], [4.952, 7.499, 21.6], [1.547, 2.791, 16.536], [6.679, 4.151, 18.062], [8.794, 5.75, 22.105], [8.456, 5.777, 16.144], [8.793, 2.25, 22.104], [0.961, 7.495, 23.199], [7.679, 7.502, 21.809], [6.202, 0.503, 23.192], [4.91, 9.252, 23.556], [2.689, 9.036, 18.067], [0.962, 3.994, 23.199], [2.423, 0.495, 21.799], [4.951, 3.998, 21.604], [2.098, 5.016, 16.149], [9.383, 7.88, 17.776], [3.849, 5.731, 19.943], [6.203, 4.002, 23.192], [10.485, 4.172, 15.311], [6.738, 7.414, 17.884], [7.35, 5.752, 23.622], [3.418, 0.579, 18.123], [2.425, 3.998, 21.802], [10.166, 9.251, 23.576], [7.717, 9.296, 17.964], [5.423, 4.588, 15.678], [2.112, 2.244, 23.617], [6.279, 2.17, 19.516], [6.203, 7.502, 23.189], [6.457, 5.793, 19.833], [5.691, 6.162, 13.905], [5.357, 7.48, 19.495], [7.895, 5.703, 18.119], [0.929, 2.007, 19.284], [3.542, 2.247, 22.085], [7.353, 2.254, 23.627], [7.675, 0.504, 21.81], [5.307, 4.008, 19.538], [7.35, 9.254, 23.623], [3.541, 5.75, 22.084], [5.093, 0.463, 19.393], [2.422, 7.498, 21.798], [8.793, 9.253, 22.103], [8.994, 9.25, 19.952], [3.676, 9.332, 16.148], [3.792, 2.326, 19.99], [4.95, 0.5, 21.604], [10.17, 2.244, 23.573], [10.201, 0.491, 21.618], [10.39, 7.739, 19.432], [7.551, 2.228, 17.888], [5.83, 0.027, 13.98], [2.556, 10.468, 14.377], [1.15, 3.94, 15.984], [5.701, 8.773, 15.151], [6.337, 0.384, 17.72], [1.021, 5.75, 12.606], [9.272, 5.997, 11.645], [4.044, 7.402, 17.908], [9.668, 6.305, 13.949], [10.128, 8.387, 15.332], [4.926, 5.576, 14.928], [5.937, 3.31, 15.38], [8.945, 0.564, 17.899], [7.77, 9.054, 15.938], [3.978, 3.937, 17.968], [10.176, 6.017, 12.672], [1.558, 7.171, 15.311], [6.318, 9.27, 19.615], [2.404, 6.207, 15.434], [2.522, 9.842, 15.583]]}, "notes_on_the_results": {"known_limit": "Where our DFT code holds a lanthanide's 4f shell in the core, it uses pslibrary's PAW files with an added f projector. That projector was set by agreement with VASP, so a repeat in VASP isn't wholly independent. "}, "run_times": ["melt and quench of 2 cells with the learned potential PET-MAD, 64 runs (164 atoms): 3,337 to 7,454 s each on 4 vCPUs (AMD EPYC).", "r²SCAN relaxation in our DFT code, 128 runs (164 atoms): 127 to 736 s each on 16 vCPUs (AMD EPYC, Intel Xeon).", "HSE06 single point in our DFT code, 4 runs (164 atoms): 388 to 731 s each on 16 vCPUs (AMD EPYC, Intel Xeon)."]}